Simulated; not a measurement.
{"formula": "MgO", "space_group": "Fm-3m", "property": "a dopant's or impurity's charge states, levels and formation energy", "of": {"defect": "Ga on Mg's site"}, "series": ["Guests on Mg's site in MgO (Fm-3m)", "Ga on Mg's site in different crystals"], "results": {"r²SCAN": {"method": {"name": "r²SCAN supercell at one k-point, searched from several starting structures in PBEsol, corrected for its size, and set against HSE06's band edges, with the energies of the states that are stable or nearly so from a larger supercell of 160 atoms", "program": "VASP 6.6.1 for the supercells and the alignment of the band edges, and our DFT code for the host's permittivities, gap in HSE06 and competing phases, with our own scripts for the search, the relaxations and the size correction", "known_error": "As it's run here, 16 levels of single donors were 0.12 eV from measured ones on average, or 39% of their mean depth. It gave no value for 4 more, which may be the harder ones. The tests of the method as it's run here weren't blind: the calculation, and our rules for which values count, were refined after results on those cases had been seen, though nothing was fitted to them. With earlier builds and no larger supercell, a blind test missed our pass mark on 20 donors, whose depths were 0.15 eV from measured ones on average (75% of the mean depth). Formation energies were checked only for 8 interstitial 3d metals in Si, and were 0.43 eV (16%) from measured ones on average, and mostly too low.", "formation_energies": "They are VASP's, all lowered by 0.13 eV, which is our DFT code's difference from it on single points at a charge of +1, each with its own elements. That is because VASP's PAW files here are lighter."}, "values": {"host_band_gap_in_HSE06_eV": 6.54, "stable_charges": [1, 0], "further_charges_may_be_stable": true, "transition_levels": [{"charges": "+1/0", "above_valence_band_eV": null, "below_conduction_band_eV": null}], "formation_energy_with_fermi_level_at_valence_band_top_eV": {"+1": -3.16, "0": null, "-1": 8.22}, "formation_energy_with_fermi_level_in_mid_gap_eV": 0.11, "growth_for_these_energies": {"favours_the_defect": "most", "chemical_potentials_from_elements_at_0_K_eV": {"Ga": 0.0, "Mg": -2.34}, "in_equilibrium_with": ["elemental Ga", "solid MgGa₂O₄ from OQMD"]}, "unpaired_electrons": {"+1": 0, "0": 1}}, "bader_charges": {"method": "Bader's partition of r²SCAN's density in our DFT code, on VASP's structures and spins, in units of e. They are usually much smaller than formal charges.", "by_the_cell's_charge": {"+1": {"guest": 1.94, "atom_that_it_replaces": 1.74, "nearest_neighbours": [{"element": "O", "count": 6, "mean_charge": -1.64, "in_the_perfect_crystal": -1.74}]}}}, "second_code": {"method": "Our DFT code repeated the stable states in r²SCAN as single points on VASP's structures and spins, with its own PAW files and its own energies of the elements. It then searched each for a lower electronic state, with the spin free and the atoms held. The structures, the band edges, any change in a larger supercell and any hydrogen-like estimate are taken from the first calculation, so those aren't checked. For a localised carrier only the closed shell at its structure was repeated, since its energy is taken from that.", "formation_energy_from_the_elements_in_mid_gap": {"VASP_eV": 2.58, "dft_eV": 2.46, "difference_as_percent": -4.9}, "search_by_charge": {"+1": "It found no state more than 0.05 eV lower."}}}, "HSE06": {"method": {"name": "HSE06 supercell at one k-point, with the atoms relaxed from where r²SCAN left them after a search in PBEsol, and corrected for its size, with r²SCAN's changes of energy in a larger supercell of 160 atoms", "program": "Our DFT code, after the semilocal runs in VASP 6.6.1, with our own scripts for the search, the relaxations and the size correction", "known_error": "As it's run here, 19 levels of single donors were 0.10 eV from measured ones on average, or 32% of their mean depth. It gave no value for 1 more, which may be the harder ones. The tests of the method as it's run here weren't blind: the calculation, and our rules for which values count, were refined after results on those cases had been seen, though nothing was fitted to them. With an earlier build of VASP, no larger supercell and the atoms held, a blind test missed our pass mark on 20 donors, whose depths were 0.13 eV from measured ones on average (59% of the mean depth)."}, "values": {"host_band_gap_eV": 6.54, "stable_charges": [1, -1], "further_charges_may_be_stable": true, "transition_levels": [{"charges": "+1/-1", "above_valence_band_eV": 5.68, "below_conduction_band_eV": 0.85}]}}, "DD-RSH-CAM": {"method": {"name": "DD-RSH-CAM supercell at one k-point, with the atoms relaxed from where r²SCAN left them after a search in PBEsol, and corrected for its size, with r²SCAN's changes of energy in a larger supercell of 160 atoms", "program": "Our DFT code, after the semilocal runs in VASP 6.6.1, with our own scripts for the search, the relaxations and the size correction", "known_error": "As it's run here, 20 levels of single donors were 0.15 eV from measured ones on average, or 50% of their mean depth, and mostly too deep. The tests of the method as it's run here weren't blind: the calculation, and our rules for which values count, were refined after results on those cases had been seen, though nothing was fitted to them. With an earlier build of VASP, no larger supercell and the atoms held, a blind test missed our pass mark on 17 donors, whose depths were 0.19 eV from measured ones on average (79% of the mean depth)."}, "values": {"host_band_gap_eV": 8.53, "stable_charges": [1, -1], "further_charges_may_be_stable": true, "transition_levels": [{"charges": "+1/-1", "above_valence_band_eV": 7.27, "below_conduction_band_eV": 1.25}]}}}, "agreement": "The functionals r²SCAN, HSE06 and DD-RSH-CAM agree that this defect can turn positive (a donor level), but not on whether it can also turn negative (an acceptor level): in r²SCAN it is stable at a charge of +1 and 0; in HSE06 and DD-RSH-CAM at +1 and −1. A level counts here however deep it is, and needn't dope the crystal. Further charges may be stable in each. The one level that can be compared is (+1/−1): HSE06 and DD-RSH-CAM put it 87% and 85% of the way up their gaps, and differ by 2% of the gap. Levels that aren't settled in r²SCAN are left out of this comparison, and may differ more. These results aren't independent: the hybrids start from r²SCAN's structures and spins, or from each other's, and try no other charge, and r²SCAN takes HSE06's band edges.", "formation_energy_from_the_elements_in_mid_gap": {"about": "The guest comes from its element at 0 K, and any atom that it replaces returns to its own, so no compound limits their chemical potentials. The Fermi level is in the middle of HSE06's gap, and each method has its own lowest charge there. The elements have r²SCAN's structures and magnetic orders in each method, but for weak moments and moves worth under 0.05 eV, and any change that r²SCAN found in a larger supercell is added in each. Unless it's noted otherwise, the r²SCAN and rev-vdW-DF2 values are VASP's, shifted by our DFT code's difference from it on single points in r²SCAN. The HSE06 value comes from the same code and supercells as its levels, with no dispersion forces. The rev-vdW-DF2 value comes from single points in VASP on r²SCAN's structures and spins, at each charge within 0.5 eV of the lowest in r²SCAN. HSE06's and rev-vdW-DF2's formation energies haven't been checked against measurements.", "r²SCAN": {"program": "VASP, shifted towards our DFT code", "charge": 1, "energy_eV": 2.46}, "HSE06": {"program": "our DFT code", "charge": 1, "energy_eV": 2.38, "by_charge_with_fermi_level_at_valence_band_top_eV": {"+1": -0.89, "−1": 10.48}}, "rev-vdW-DF2": {"program": "VASP, shifted towards our DFT code", "charge": 1, "energy_eV": 2.51}, "agreement": {"on_the_sign": "they agree", "spread_eV": 0.13, "spread_as_percent_of_the_mean_size": 5}}, "explaining_quantities": {"about": "These are for the first supercell, and the charges that came out stable, except those whose energy is only an estimate. Each functional relaxes from the last one's structure, and stops once it's predicted to gain under 8 meV more (16 in r²SCAN, after its first step), so distances may be a few hundredths of an Å off its own minimum, or still the last one's. One k-point can split bonds that should be equal, by as much as 6% for a soft centre in a narrow gap, and so a splitting of that size doesn't show a real distortion. A guest's move off its site may be false too. Orbitals are Kohn–Sham ones at the supercell's one k-point, which misses the band edges, and count from that functional's own valence-band top with no correction for the cell's charge, so they aren't transition levels. The nearest atoms needn't all be bonded.", "host_band_edges_on_r²SCAN's_structure_with_the_mean_potentials_aligned": {"r²SCAN": {"valence_band_top_eV": 0.0, "conduction_band_bottom_eV": 5.66}, "HSE06": {"valence_band_top_eV": -0.84, "conduction_band_bottom_eV": 5.7}}, "host_static_permittivity_in_r²SCAN_principal_values": [9.8, 9.8, 9.8], "r²SCAN": {"moments_and_shares": "within VASP's atomic spheres", "nearest_atoms_of_the_replaced_atom_Å": {"O": [2.1, 2.1, 2.1, 2.1, 2.1, 2.1]}, "by_charge": {"+1": {"no_atom_moved_in_this_functional": true, "nearest_atoms_Å": {"O": [2.04, 2.04, 2.04, 2.04, 2.04, 2.04]}, "guest_off_its_site_Å": 0.0, "largest_move_of_a_host_atom_Å": 0.07, "the_cell's_moment_μB": 0, "highest_filled_orbital": {"eV": -0.21, "percent_on_the_guest": 0}, "lowest_empty_orbital": {"eV": 5.75, "percent_on_the_guest": 28}}, "0": {"is_settled": false, "nearest_atoms_Å": {"O": [2.18, 2.18, 2.18, 2.19, 2.19, 2.19]}, "guest_off_its_site_Å": 0.0, "largest_move_of_a_host_atom_Å": 0.09, "percent_of_the_trapped_carrier_on_the_guest": 45}}}, "HSE06": {"moments_and_shares": "Hirshfeld's and Voronoi's, in our DFT code", "nearest_atoms_of_the_replaced_atom_Å": {"O": [2.1, 2.1, 2.1, 2.1, 2.1, 2.1]}, "by_charge": {"+1": {"nearest_atoms_Å": {"O": [2.02, 2.02, 2.02, 2.02, 2.02, 2.02]}, "guest_off_its_site_Å": 0.0, "largest_move_of_a_host_atom_Å": 0.08, "the_cell's_moment_μB": 0, "highest_filled_orbital": {"eV": -0.22, "percent_on_the_guest": 0}, "lowest_empty_orbital": {"eV": 6.84, "percent_on_the_guest": 10}}, "-1": {"nearest_atoms_Å": {"O": [2.3, 2.3, 2.3, 2.3, 2.31, 2.31]}, "guest_off_its_site_Å": 0.0, "largest_move_of_a_host_atom_Å": 0.2, "the_cell's_moment_μB": 0, "highest_filled_orbital": {"eV": 4.39, "percent_on_the_guest": 38}, "lowest_empty_orbital": {"eV": 7.55, "percent_on_the_guest": 3}}}}, "DD-RSH-CAM": {"moments_and_shares": "Hirshfeld's and Voronoi's, in our DFT code", "nearest_atoms_of_the_replaced_atom_Å": {"O": [2.1, 2.1, 2.1, 2.1, 2.1, 2.1]}, "by_charge": {"+1": {"nearest_atoms_Å": {"O": [2.01, 2.02, 2.01, 2.02, 2.02, 2.02]}, "guest_off_its_site_Å": 0.0, "largest_move_of_a_host_atom_Å": 0.09, "the_cell's_moment_μB": 0, "highest_filled_orbital": {"eV": -0.22, "percent_on_the_guest": 0}, "lowest_empty_orbital": {"eV": 8.97, "percent_on_the_guest": 7}}, "-1": {"nearest_atoms_Å": {"O": [2.31, 2.31, 2.31, 2.31, 2.31, 2.31]}, "guest_off_its_site_Å": 0.0, "largest_move_of_a_host_atom_Å": 0.21, "the_cell's_moment_μB": 0, "highest_filled_orbital": {"eV": 5.04, "percent_on_the_guest": 40}, "lowest_empty_orbital": {"eV": 9.6, "percent_on_the_guest": 3}}}}}, "structure": {"host": {"relaxed_in": "r²SCAN", "relaxed_by": "our DFT code", "cell": {"a": 4.204}, "sites": [["Mg", "4a", 0, 0, 0], ["O", "4b", 0.5, 0.5, 0.5]], "starting_structure": "a measured one from the Crystallography Open Database"}, "defect_in_r²SCAN": {"supercell_vectors_Å": [[-6.306, 4.204, 6.306], [-6.306, -6.306, 4.204], [6.306, 4.204, 6.306]], "the_16_nearest_atoms_from_the_guest_by_charge_Å": {"+1": [["O", -2.04, 0.0, 0.0], ["O", 0.0, 2.04, 0.0], ["O", 2.04, 0.0, 0.0], ["O", 0.0, 0.0, 2.04], ["O", 0.0, -2.04, 0.0], ["O", 0.0, 0.0, -2.04], ["Mg", -2.12, 0.0, -2.12], ["Mg", 0.0, -2.12, -2.12], ["Mg", -2.12, -2.12, 0.0], ["Mg", -2.11, 0.0, 2.12], ["Mg", 0.0, -2.12, 2.12], ["Mg", -2.12, 2.12, 0.0], ["Mg", 0.0, 2.12, -2.12], ["Mg", 0.0, 2.12, 2.12], ["Mg", 2.12, -2.12, 0.0], ["Mg", 2.12, 0.0, -2.12]], "0, not settled": [["O", 0.0, 0.0, 2.18], ["O", -2.18, 0.0, 0.0], ["O", 0.0, 2.18, 0.0], ["O", 0.0, 0.0, -2.19], ["O", 0.0, -2.19, 0.0], ["O", 2.19, 0.0, 0.0], ["Mg", 0.0, 2.11, -2.11], ["Mg", -2.11, 0.0, -2.11], ["Mg", 0.0, 2.11, 2.11], ["Mg", -2.11, 2.11, 0.0], ["Mg", -2.11, 0.0, 2.11], ["Mg", 0.0, -2.11, -2.11], ["Mg", 0.0, -2.11, 2.11], ["Mg", -2.11, -2.11, 0.0], ["Mg", 2.12, 2.11, 0.0], ["Mg", 2.12, 0.0, 2.11]]}}}, "notes": {"on all the methods": ["Charges from +1 to −1 were calculated, in a supercell of 78 atoms whose images lie 9.9 Å apart. There, at one mean-value k-point, away from Γ, VASP relaxed 18 defect structures with PBEsol, and then, with r²SCAN, the best at each charge that the defect held. A relaxation stops, often at its first step in the second functional, once it is predicted to gain under 4 meV more in the first or 8 meV in the second (16 after its first step), and that gain is counted. One that runs out of steps may have up to 50 meV left. The size correction (after Kumagai and Oba) uses a static permittivity of 9.8. Of the structures in PBEsol, 8 began from random distortions, at charges of +1 and −1. Where PBEsol left other forms near the best there, the lowest few were relaxed in r²SCAN too. That stage found no clearly lower state that is counted.", "Only the nearest neighbours are listed, so longer bonds may be left out.", "Every value leaves out spin–orbit coupling, which in r²SCAN hardly changes the host's gap.", "The host was relaxed with its symmetry kept. On a coarser k-mesh that both codes took, VASP's gap with the supercell's PAW files differs from our DFT code's in HSE06 by −0.033 eV (−0.5%), and in DD-RSH-CAM by −0.105 eV (−1.2%). The conduction-band bottom is set by our DFT code's gap, so depths below it from VASP's cells would change by as much against VASP's own.", "DD-RSH-CAM's share of exact exchange comes from the electronic permittivity in r²SCAN, and wasn't made self-consistent. Fitted to the screening in the random-phase approximation on r²SCAN's bands, its inverse range is 1.47 Å⁻¹.", "The search can still miss a lower structure. In 91 settled defects of a random sample, twelve further random starting structures at each charge that they held lowered the least energy at some Fermi level by over 0.1 eV in 11, in r²SCAN's first supercell. The median of those falls was 0.4 eV (17% of the gap), and the largest 1.9 eV. Counting unstable charges too, 27 of 424 states fell by over 0.1 eV. This record's values include no such further random structures.", "To scale any error here, 0.1 eV is 1.5% of this crystal's gap in HSE06. The tests and other runs of ours that the methods' notes cite mostly used earlier builds of the programs."], "on r²SCAN": ["Aligned by the mean electrostatic potential, HSE06's valence-band top lies 0.84 eV below r²SCAN's, and its conduction-band bottom 0.04 eV above r²SCAN's, whose gap is 5.66 eV with the supercell's settings. Unless it is said below, a deep level stays put while those edges move, so its depth changes by that edge's shift.", "With r²SCAN, VASP also relaxed the states that are stable or nearly so in a larger supercell, of 160 atoms whose images lie 12.6 Å apart, and corrected them likewise. That changed their energies by −0.02 eV at +1, +0.01 eV at 0 with the electron trapped and −0.02 eV at −1. The results include those changes, while the structures and the relaxation that follows a capture are the first cell's. Any other charge takes the change of the nearest one that was repeated without a trapped carrier. Counting from the valence-band top, the first cell alone gave (+1/0) at 4.80 eV. Not all of that is settled.", "It isn't known whether the defect can turn negative.", "At a charge of +1, it has 6 O at 2.04 Å, where Mg had 6 O at 2.10 Å. At a charge of 0 the defect has the localised electron. 45% of its orbital is on one Ga, with 47% in all on six O nearby. The Ga's 6 bonds to O, of 2.04 Å, lengthen by 0.15 Å.", "The following capture's numbers are only for information, and aren't settled, since the energy of one of its two charges isn't. At a charge of 0 the defect can capture a hole from the valence-band top, which frees 4.83 eV. The atoms then move, by 1.5 amu^½ Å in mass-weighted distance, and give 1.83 eV to phonons, so the emission peaks at 3.00 eV. Of that relaxation, 0.51 eV is the correction for the cell's size, mostly for the ions' polarisation beyond it. The motion and its forces are only those within the cell. By the forces that set off that motion, the phonons' mean energy is 68 meV, and so the Huang–Rhys factor is 27. That makes the band 0.83 eV wide at half its height in the cold, and 0.89 eV at 300 K. The two states' parabolas cross 1.2 eV up, which is the classical barrier to capture without light. Any error in HSE06's gap passes into these energies.", "At a charge of 0 the electron is loosely trapped. In our tests such ones came out up to 1.1 eV deeper than in HSE06, so that charge's energy and levels aren't settled.", "These numbers aren't settled, and are only for information. With the Fermi level at the valence-band top, the formation energy came out at 1.67 eV at a charge of 0. A localised carrier's energy is from an orbital of the distorted cell without it, and moves with its band edge from r²SCAN to HSE06. Counted from the valence-band top, the runs put the level (+1/0) at 4.83 eV.", "O₂ is taken as no richer than at 1000 K and 1 bar, and all else is at 0 K. With the Fermi level less than 3.16 eV above the valence-band top its energy is below zero, so it would form until it had pushed the Fermi level back.", "HSE06 often makes so wide a gap too narrow, by a few tenths of an eV or, in the widest, by over 2 eV, so levels may lie further from one edge or both than is given, and one just inside the true gap may be missed. The edges' error also passes into the formation energies of charged states, and of those with a shallow or localised carrier.", "The chemical potentials rest on energies at 0 K in r²SCAN, by our DFT code, of the elements, the host and any competing phases, each relaxed within its symmetry and searched for lower magnetic states in small cells. Those phases were picked from lists of known and predicted crystals by earlier calculations and learned potentials' estimates, so one may have been missed. Unmeasured cells that seem to be only the host with a little of the guest weren't counted.", "The potentials depend on a compound of which our lists have no measured structure. If it isn't really so stable, the defect would usually cost less."], "on HSE06": ["Our DFT code then relaxed the perfect cell and four of the defect's structures in HSE06, on the same lattice. The perfect cell's atoms hardly moved. The valence-band top is the perfect cell's highest level, moved by HSE06's step from its k-point to the true top, and the gap of 6.5 eV is HSE06's by our DFT code.", "At each structure's end our DFT code searched for a lower electronic state, with the net spin free. The atoms were held in that search, so it can miss a state that is lower only once they have moved. For the states that count it found none more than 0.03 eV lower.", "With r²SCAN, VASP also relaxed the states that are stable or nearly so in a larger supercell, of 160 atoms whose images lie 12.6 Å apart, and corrected them likewise. That changed their energies by −0.02 eV at +1, +0.01 eV at 0 and −0.02 eV at −1. HSE06 wasn't run in that cell, and its energies at those charges are given the same changes. Any other charge takes the change of the nearest one that was repeated without a trapped carrier. Where its own electron is spread and not trapped, that state takes the change of the one without it.", "As the Fermi level rises through the gap, the defect's charge goes from +1 to −1. (+1/−1) lies 5.68 eV above the valence-band top and 0.85 eV below the conduction-band bottom. It takes more than one electron at once (negative U), and there the charge 0 lies 0.23 eV higher.", "Counting from the valence-band top, the study from r²SCAN's energies, in the same gap, has (+1/0) at 4.83 eV. That study's energy at a charge of 0 isn't plain r²SCAN's, whose self-interaction tends to spread a carrier. The trapped electron's energy is taken from its orbital, as calculated in the same structure without that carrier. Not all of that study's levels are settled.", "At a charge of +1, it has 6 O at 2.02 Å, where Mg had 6 O at 2.10 Å. At a charge of −1, it has 6 O at 2.30 Å, where Mg had 6 O at 2.10 Å.", "The defect's own relaxation in HSE06 gained 0.01 eV at +1, 0.01 eV at 0 and 0.01 eV at −1. With self-interaction taken out, the study in r²SCAN traps an electron 1.71 eV from the conduction-band bottom, at a charge of 0. Methods can differ by half an eV or more on such a carrier, even on one structure.", "The following capture's numbers are only for information, and aren't settled, since one of its two states isn't counted as stable. At a charge of −1 the defect can capture a hole from the valence-band top, which frees 5.45 eV. The atoms then move, by 1.4 amu^½ Å in mass-weighted distance, and give 1.40 eV to phonons, so the emission peaks at 4.05 eV. Of that relaxation, 0.51 eV is the correction for the cell's size, mostly for the ions' polarisation beyond it. The motion and its forces are only those within the cell. By the forces that set off that motion, the phonons' mean energy is 71 meV, and so the Huang–Rhys factor is 20. That makes the band 0.74 eV wide at half its height in the cold, and 0.79 eV at 300 K. The two states' parabolas cross 2.9 eV up, which is the classical barrier to capture without light. Any error in HSE06's gap passes into these energies. This capture is at the level (0/−1), 5.45 eV above the valence-band top and 1.09 eV below the conduction-band bottom. That isn't among the levels above, since the state at a charge of 0 misses being stable by 0.23 eV where it comes nearest. In that state, with one unpaired electron and 35% of the atoms' spin on one Ga, it has 6 O at 2.17 Å, where Mg had 6 O at 2.10 Å.", "No starting structure put a second electron into the first one's distortion, so a state with two may lie lower than any here, which would deepen its level or add one.", "HSE06 often makes so wide a gap too narrow, by a few tenths of an eV or, in the widest, by over 2 eV, so levels may lie further from one edge or both than is given, and one just inside the true gap may be missed."], "on DD-RSH-CAM": ["Our DFT code then relaxed the perfect cell and four of the defect's structures in DD-RSH-CAM, on the same lattice. The perfect cell's atoms hardly moved. The valence-band top is the perfect cell's highest level, moved by DD-RSH-CAM's step from its k-point to the true top, and the gap of 8.5 eV is DD-RSH-CAM's by our DFT code. DD-RSH-CAM's share of exact exchange falls from 100% at short range to 33% at long range, which is the inverse of the crystal's electronic permittivity, and is half way between at 0.3 Å.", "At each structure's end our DFT code searched for a lower electronic state, with the net spin free. The atoms were held in that search, so it can miss a state that is lower only once they have moved. For the states that count it found none more than 0.03 eV lower.", "With r²SCAN, VASP also relaxed the states that are stable or nearly so in a larger supercell, of 160 atoms whose images lie 12.6 Å apart, and corrected them likewise. That changed their energies by −0.02 eV at +1, +0.01 eV at 0 and −0.02 eV at −1. DD-RSH-CAM wasn't run in that cell, and its energies at those charges are given the same changes. Any other charge takes the change of the nearest one that was repeated without a trapped carrier. Where its own electron is spread and not trapped, that state takes the change of the one without it.", "As the Fermi level rises through the gap, the defect's charge goes from +1 to −1. (+1/−1) lies 7.27 eV above the valence-band top and 1.25 eV below the conduction-band bottom. It takes more than one electron at once (negative U), and there the charge 0 lies 0.32 eV higher.", "Counting from the valence-band top, the study from r²SCAN's energies, in HSE06's gap of 6.5 eV, has (+1/0) at 4.83 eV. That puts (+1/0) 1.71 eV below HSE06's conduction-band bottom. That study's energy at a charge of 0 isn't plain r²SCAN's, whose self-interaction tends to spread a carrier. The trapped electron's energy is taken from its orbital, as calculated in the same structure without that carrier. Not all of that study's levels are settled.", "At a charge of +1, it has 6 O at 2.01 Å, where Mg had 6 O at 2.10 Å. At a charge of −1, it has 6 O at 2.31 Å, where Mg had 6 O at 2.10 Å.", "The defect's own relaxation in DD-RSH-CAM gained 0.03 eV at +1, 0.01 eV at 0 and 0.02 eV at −1. With self-interaction taken out, the study in r²SCAN traps an electron 1.71 eV from the conduction-band bottom, at a charge of 0. Methods can differ by half an eV or more on such a carrier, even on one structure.", "The following capture's numbers are only for information, and aren't settled, since one of its two states isn't counted as stable. At a charge of −1 the defect can capture a hole from the valence-band top, which frees 6.96 eV. The atoms then move, by 1.5 amu^½ Å in mass-weighted distance, and give 1.51 eV to phonons, so the emission peaks at 5.45 eV. Of that relaxation, 0.52 eV is the correction for the cell's size, mostly for the ions' polarisation beyond it. The motion and its forces are only those within the cell. By the forces that set off that motion, the phonons' mean energy is 72 meV, and so the Huang–Rhys factor is 21. That makes the band 0.78 eV wide at half its height in the cold, and 0.83 eV at 300 K. The two states' parabolas cross 4.9 eV up, which is the classical barrier to capture without light. Any error in DD-RSH-CAM's gap passes into these energies. This capture is at the level (0/−1), 6.96 eV above the valence-band top and 1.57 eV below the conduction-band bottom. That isn't among the levels above, since the state at a charge of 0 misses being stable by 0.32 eV where it comes nearest. In that state, with one unpaired electron and 35% of the atoms' spin on one Ga, it has 6 O at 2.17 Å, where Mg had 6 O at 2.10 Å.", "No starting structure put a second electron into the first one's distortion, so a state with two may lie lower than any here, which would deepen its level or add one.", "In our tests on oxides of Zn, Cd or main-group metals, DD-RSH-CAM's gap was usually wider than the measured one, in nine of them by 0.7 eV on average. So this gap may be too wide, and levels may lie nearer one edge or both than is given."]}, "run_times": ["HSE06 single point, with a search for lower states, in our DFT code (78 atoms): 170 s on 8 vCPUs (AMD EPYC).", "HSE06 relaxation, with a search for lower states, in our DFT code (78 atoms): 87 s on 8 vCPUs (AMD EPYC).", "HSE06 band edges of the host in our DFT code (2 atoms): 5 s on 16 vCPUs (AMD EPYC).", "HSE06 relaxation, with a search for lower states, in our DFT code, 4 runs (78 atoms): 13 to 20 s each on one H200.", "DD-RSH-CAM single point, with a search for lower states, in our DFT code (78 atoms): 275 s on 8 vCPUs (AMD EPYC).", "DD-RSH-CAM relaxation, with a search for lower states, in our DFT code (78 atoms): 150 s on 8 vCPUs (AMD EPYC).", "DD-RSH-CAM band edges of the host in our DFT code (2 atoms): 6 s on 16 vCPUs (AMD EPYC).", "DD-RSH-CAM relaxation, with a search for lower states, in our DFT code, 4 runs (78 atoms): 20 to 23 s each on one H200.", "HSE06 single point, with a search for lower states, in our DFT code (78 atoms): 16 s on one H200.", "DD-RSH-CAM single point, with a search for lower states, in our DFT code (78 atoms): 17 s on one H200.", "HSE06 single point of a reference in our DFT code, 2 runs (2 to 4 atoms): 24 to 37 s each on 8 vCPUs (AMD EPYC).", "r²SCAN single point, with a search for lower states, in our DFT code, 3 runs (78 atoms): 36 to 45 s each on 8 vCPUs (AMD EPYC).", "r²SCAN single point of a reference in our DFT code, 2 runs (2 to 4 atoms): 4 s each on 8 vCPUs (AMD EPYC)."]}